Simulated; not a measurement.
{"formula": "MgRu2Ga2", "space_group": "P4/mbm", "property": "surface energy and work function", "of": {"face": "(1 1 0)", "termination": "half a plane of Mg, with Ru at 0.87 Å beneath it as cut"}, "method": {"name": "r²SCAN on a slab", "program": "dft", "known_error": "In our r²SCAN tests, work functions were 0.2 eV too low on average and up to 0.7 (37 faces of 16 crystals), and five elements' mean surface energies within 21% of measurement; compounds' are untested."}, "notes": ["The surface stress is rough: in our test on one face of a metal, it went from 0.8 to 1.9 N/m with the mesh and the thickness.", "The cut leaves half of one plane on each side, and a face that ends in a whole plane can have very different values.", "The cut breaks 26.6 Mg–Ru (3.02 Å), 13.3 Mg–Ga (2.69 Å) and 13.3 Ru–Ga (2.52 Å) bonds per nm², for the two new faces together.", "The slab is bare and stoichiometric. A learned potential (PET-OMat) chose its cut and starting positions, from which r²SCAN relaxed it. A reconstruction may have been missed, and no other thickness was tried."], "values": {"surface_energy_J_per_m2": 1.75, "work_function_eV": 3.72, "tensile_surface_stress_averaged_over_directions_N_per_m": 1.4, "outer_atoms_move_out_from_slab_middle_A": {"Mg": -0.12}}, "structure": {"cell": {"a": 6.911, "c": 3.076}, "sites": [["Mg", "2a", 0, 0, 0], ["Ru", "4h", 0.1606, 0.6606, 0.5], ["Ga", "4g", 0.3653, 0.8653, 0]], "relaxed_in": "r²SCAN", "starting_structure": "a calculated one from the Open Quantum Materials Database", "slab": {"atoms": 30, "thickness_A": 14.7, "surface_cell": {"a": 3.08, "b": 9.77, "gamma": 90.0}}}, "ground_state": {"method": "r²SCAN", "program": "dft", "energy_above_hull_meV_per_atom": 0, "magnetic_order": "none"}, "notes_on_the_results": {"notes": ["Another cut of this face gives 1.89 J/m², as the mean of its two sides."]}, "run_times": {"this_property": ["The learned potential PET-OMat, first guess at the structure, which DFT may not use (10 atoms): 8 s on 4 vCPUs (AMD EPYC).", "The learned potential PET-OMat, screening and relaxations of candidate slabs, 3 runs (at most 112 atoms): from 98 s (1 face) to 5.6 min (9 faces) on 16 vCPUs (AMD EPYC), summing to 9.6 min.", "r²SCAN relaxation in a fixed cell, 6 runs (cell with vacuum): from 34 s (30 atoms, 48 k-points, 5 steps) to 4.1 min (80 atoms, 24 k-points, 4 steps) on 16 vCPUs, summing to 11 min.", "r²SCAN single point, 11 runs: from 9 s (10 atoms, 1,440 k-points) to 3.2 min (80 atoms, 36 k-points, cell with vacuum) on 16 vCPUs, summing to 11 min.", "Together these used 8.4 vCPU-hours.", "These runs were for 6 cuts of its faces together."]}}